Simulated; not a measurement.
{"formula": "Am2SiO4(CO3)", "space_group": "P-1", "property": "relaxed structure and formation energy", "method": {"name": "r²SCAN", "program": "dft", "known_error": "On compounds of Pa to Cm in our tests, with or without rVV10, it missed over 50 measured formation enthalpies by 0.07 to 0.08 eV per atom and 147 volumes by 2.2% on average."}, "notes": ["DFT took every step of the relaxation. No distortion of lower symmetry was looked for, except any that an order of spins or orbitals brings, so the crystal may be unstable against one.", "The values with spin–orbit coupling rest on a further run, with no atom moved and the spins started along c. All the others leave it out. With Pa to Cm we haven't tested the coupling's effect on the formation energy against measurement, and it can differ much between functionals and between programs.", "The hull is built from a list of measured and predicted phases of these elements, in the same method. Most of those were relaxed by a learned potential and then loosely by DFT, which in a few left the potential's cell as it was.", "In our tests the cohesive energies of Th to Cm missed by up to 1 eV per atom.", "The density takes Am's mass number as 243.", "A label such as Am1 counts that element's sites, in the structure's order.", "Our list of phases has no other structure of this formula, so none was compared.", "Nearly all the compounds of Am from which the hull is built are copies of like elements' compounds, so a missing competing phase is likelier than usual.", "A partly filled 5f shell has several states in r²SCAN, and a calculation can end in one that is up to 0.1 eV per atom above the lowest, with another gap and another ranking of the magnetic orders. In our tests against measurement, r²SCAN bound trivalent americium too weakly, by about 0.8 eV for each Am atom, and tetravalent by 0.4. So it can make americium divalent where it really isn't.", "The moments on americium are the spins alone, without the orbital moment. In trivalent americium, the usual kind, the orbital moment cancels the spin, so americium may really have no moment.", "Americium has no stable isotope, so this crystal is radioactive.", "Its two gaps alone don't show whether spin–orbit coupling has inverted the bands.", "With spin–orbit coupling a gap in r²SCAN is usually too narrow, unless the bands are inverted, so it needn't be nearer the real one than the gap without.", "r²SCAN can choose the wrong magnetic order, or give one to a crystal that really has none."], "caution": "Some of these results are doubtful; see the notes after them.", "values": {"formation_energy_eV_per_atom": -2.796, "energy_above_hull_meV_per_atom": 0, "cohesive_energy_eV_per_atom": 6.14, "band_gap_eV": 0.47, "gap_is_direct": true, "least_direct_gap_eV": 0.47, "density_g_per_cm3": 7.86, "volume_Å3_per_atom": 12.25, "magnetic_order": "ferromagnetic", "kind_of_order_is_decided_in_this_method": false, "net_moment_μB_per_formula_unit": 12.0, "formation_energy_with_spin_orbit_eV_per_atom": -2.82, "band_gap_with_spin_orbit_eV": 0.33, "dimensions_of_bonding": 3, "is_polar": false, "nearest_neighbours_Å": {"C–O": 1.27, "Si–O": 1.62, "Am–O": 2.36}, "neighbours": {"Am1": "8 O (7 at 2.36 to 2.51 and 1 at 2.99 Å) [1 more O at 3.09 Å]", "Am2": "8 O at 2.40 to 2.60 Å", "Si": "4 O at 1.62 to 1.66 Å [SiO₄ tetrahedron, angles 103 to 114°]", "C": "3 O (1 at 1.27, 1 at 1.28 and 1 at 1.29 Å)", "O1": "1 Si at 1.64 Å and 3 Am (1 at 2.40, 1 at 2.44 and 1 at 2.99 Å)", "O2, O4 and O7": "1 C at 1.27 to 1.29 Å and 2 Am at 2.40 to 2.60 Å", "O3": "1 Si at 1.66 Å and 3 Am (1 at 2.47, 1 at 2.50 and 1 at 2.51 Å)", "O5 and O6": "1 Si at 1.62 to 1.63 Å and 2 Am at 2.36 to 2.45 Å"}, "shortest_distances_of_other_pairs_Å": {"Am–Si": 3.14, "Am–C": 3.27, "Am–Am": 3.58, "Si–Si": 3.78}, "lowest_mixture_of_other_formulas": [{"formula": "Am2O2(CO3)", "space_group": "Cmcm", "share_of_atoms": 0.727, "formation_energy_eV_per_atom": -2.68, "structure_is_by_analogy": true}, {"formula": "SiO2", "space_group": "P3_221", "share_of_atoms": 0.273, "formation_energy_eV_per_atom": -3.021, "structure_is_from": "the Materials Project"}], "energy_above_that_mixture_meV_per_atom": -23}, "structure": {"cell": {"a": 6.626, "b": 6.677, "c": 6.884, "alpha": 94.16, "beta": 117.2, "gamma": 91.55}, "sites": [["Am", "2i", 0.2181, 0.3596, 0.2946], ["Am", "2i", 0.2482, 0.0931, 0.7934], ["Si", "2i", 0.2462, 0.8508, 0.2694], ["C", "2i", 0.3167, 0.5947, 0.7669], ["O", "2i", -0.0041, 0.2697, 0.9068], ["O", "2i", 0.174, 0.7248, 0.7541], ["O", "2i", 0.1642, 0.0231, 0.3994], ["O", "2i", 0.2375, 0.4188, 0.6622], ["O", "2i", 0.3758, 0.9688, 0.1553], ["O", "2i", 0.3963, 0.6862, 0.4261], ["O", "2i", 0.4697, 0.3626, 0.1218]], "relaxed_in": "r²SCAN", "before_relaxation": {"source": "a guess, made by putting other elements into another crystal's structure, with its cell estimated from like compounds, by learned potentials and a fit to DFT's volumes", "space_group": "P-1", "cell": {"a": 6.626, "b": 6.711, "c": 6.842, "alpha": 95.62, "beta": 116.44, "gamma": 92.26}, "sites": [["Am", "2i", 0.2399, 0.335, 0.3048], ["Am", "2i", 0.2512, 0.0879, 0.7954], ["Si", "2i", 0.2361, 0.844, 0.2613], ["C", "2i", 0.3023, 0.5932, 0.7654], ["O", "2i", 0.0125, 0.255, 0.926], ["O", "2i", 0.1569, 0.7177, 0.7505], ["O", "2i", 0.1661, 0.013, 0.4093], ["O", "2i", 0.2339, 0.4127, 0.6654], ["O", "2i", 0.3738, 0.9707, 0.1598], ["O", "2i", 0.3783, 0.6763, 0.4057], ["O", "2i", 0.4859, 0.3508, 0.124]]}}, "notes_on_the_results": {"notes": ["Through its 8 O, each Am shares edges with 5 Am and 1 Si, and corners with 1 Am, 3 Si and 3 C. Through its 4 O, Si shares edges with 2 Am, and corners with 6 Am. Through its 3 O, C shares corners with 6 Am.", "The formation energy is relative to distorted double hcp Am (antiferromagnetic in r²SCAN, unlike the real metal), diamond Si, graphite and O₂ molecules.", "The relaxed crystal is itself among the listed phases, one built by analogy with a form of Y₂SiCO₇.", "The magnetic order is undecided, since the lowest states are too close to rank with confidence.", "The band gap is direct, at the zone-boundary point k = (0.5, 0, −0.5). Both edges of the gap belong to the majority spin. r²SCAN puts the filled 5f levels of americium too high and the empty ones too low, so the real gap may be much wider than r²SCAN's, as it was by 1.5 to 2 eV in our tests of three dioxides. Here k is in the reciprocal axes of the conventional cell."]}, "run_times": {"relaxation_and_ground_state": ["r²SCAN single point, 44 runs (spin-polarised): from 22 s (22 atoms, 80 k-points, light settings) to 4.7 min (44 atoms, 84 k-points) on 16 vCPUs, summing to 89 min.", "r²SCAN relaxation (22 atoms, 80 k-points, spin-polarised, 12 steps): 3.9 min on 16 vCPUs (AMD EPYC).", "r²SCAN single point with band energies, 4 runs (22 atoms, spin-polarised): from 29 s (48 k-points, bands at 17 k-points) to 2.6 min (168 k-points, bands at 39 k-points) on 16 vCPUs, summing to 5.7 min.", "r²SCAN+SOC single point with band energies, 2 runs (22 atoms, 48 k-points): 12 min (bands at 17 k-points) and 27 min (with a search for the band edges over many further k-points) on 16 vCPUs (Intel Xeon).", "Together these used 37 vCPU-hours."]}}